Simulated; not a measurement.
{"formula": "HfZrTi2N4", "space_group": "P2/m", "property": "orbital make-up of the electronic states", "method": {"name": "r²SCAN, with Löwdin's projections of the states", "program": "our DFT code", "known_error": "In our tests on 61 crystals, our DFT code and VASP agreed within 0.05 eV on a centre and 1 point on a share nine times in ten, but another choice of orbitals often changes a share by 10 to 60% of itself, and typically moves a centre by 0.1 eV, or by 0.3 for an early metal's d and 0.7 for a metal's p."}, "notes": ["Our DFT code projects the states on free atoms' orbitals, made orthogonal by Löwdin's method, and our own script averages over energy, so counts and shares are approximate.", "A shell's centre is the mean energy of the middle 80% of its filled states, over all its element's atoms, and its marks are the means around their 10% and 90% points. Its count includes its share of the bonds, so a formally empty shell has one too.", "What a shell has below the lowest energy that is counted, as in the 2s bands of N, O and F, is left out, so its count can be short.", "Energies are from the Fermi level, and states are counted down to −12 eV. A shell may have gaps between its marks, so its centre is a mean and needn't be a level. Weight in a distant band can pull a mark far out, and the centre too.", "Densities of states are of both spins, and are converged to about 5%, except beside narrow peaks and in dips. Those at the Fermi level are averaged over about 0.1 eV, so beside a steep edge they take in its tail.", "The rest of the states lies in shells that aren't named, such as most elements' outer s, or in no orbital, as between the atoms. Most metals' empty p shells aren't projected on, so their neighbours' counts and shares take in part of that weight.", "These states are calculated without spin–orbit coupling, which would split Hf 5d."], "structure": {"cell": {"a": 5.366, "b": 3.125, "c": 5.419, "beta": 109.62}, "sites": [["Hf", "1a", 0, 0, 0], ["Zr", "1f", 0, 0.5, 0.5], ["Ti", "1e", 0.5, 0.5, 0], ["Ti", "1g", 0.5, 0, 0.5], ["N", "2m", 0.2634, 0, 0.7587], ["N", "2n", 0.2604, 0.5, 0.2495]], "relaxed_in": "r²SCAN", "starting_structure": "a calculated one from the Alexandria database"}, "values": {"filled_shells": {"Hf 5d": {"electrons_per_atom": 2.3, "centre_eV": -4.96, "lower_mark_eV": -7.3, "upper_mark_eV": -0.8}, "Zr 4d": {"electrons_per_atom": 2.4, "centre_eV": -4.59, "lower_mark_eV": -7.2, "upper_mark_eV": -0.6}, "Ti 3d": {"electrons_per_atom": 2.5, "centre_eV": -3.67, "lower_mark_eV": -6.6, "upper_mark_eV": -0.3}, "N 2p": {"electrons_per_atom": 4.2, "centre_eV": -5.51, "lower_mark_eV": -7.2, "upper_mark_eV": -3.7}}, "states_at_the_fermi_level_per_eV_per_atom": 0.39, "mean_states_per_eV_per_atom_in_ranges_from_the_fermi_level": {"−1.5 to 0 eV": 0.26, "−0.3 to 0 eV": 0.35, "0 to 0.3 eV": 0.43, "0 to 1.5 eV": 0.56}, "shares_at_the_fermi_level_percent": {"Ti 3d": 60, "N 2p": 13, "Zr 4d": 13, "Hf 5d": 10, "the rest": 3}, "states_at_the_fermi_level_per_eV_per_atom_of_its_element": {"Hf 5d": 0.32, "Zr 4d": 0.42, "Ti 3d": 0.95, "N 2p": 0.11}}, "ground_state": {"method": "r²SCAN", "program": "our DFT code", "energy_above_hull_meV_per_atom": 68, "magnetic_order": "none"}, "notes_on_the_results": {"notes": ["Within 1.5 eV of the Fermi level the density of states, per eV and atom and averaged over about 0.1 eV, is highest (1.07) at the upper end of that range. Within 1.5 eV of the Fermi level it is lowest (0.15) at the lower end of that range."]}, "run_times": {"this_property": ["Our DFT code, r²SCAN single point with density of states (8 atoms, 539 k-points, 3,549-point k-mesh for the density of states): 22 s on 16 vCPUs (AMD EPYC)."]}}